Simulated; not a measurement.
{"formula": "Mg5CrS6", "space_group": "C2/m", "property": "orbital make-up of the electronic states", "method": {"name": "r²SCAN, with Löwdin's projections of the states", "program": "our DFT code", "known_error": "In our tests on 61 crystals, our DFT code and VASP agreed within 0.05 eV on a centre and 1 point on a share nine times in ten, but another choice of orbitals often changes a share by 10 to 60% of itself, and typically moves a centre by 0.1 eV, or by 0.3 for an early metal's d and 0.7 for a metal's p."}, "notes": ["Our DFT code projects the states on free atoms' orbitals, made orthogonal by Löwdin's method, and our own script averages over energy, so counts and shares are approximate.", "A shell's centre is the mean energy of the middle 80% of its filled states, over all its element's atoms, and its marks are the means around their 10% and 90% points. Its count includes its share of the bonds, so a formally empty shell has one too.", "Energies are from the valence-band top, and states are counted down to −17 eV. A shell may have gaps between its marks, so its centre is a mean and needn't be a level. Weight in a distant band can pull a mark far out, and the centre too.", "The shares of the highest filled and the lowest empty state are means over any states that are degenerate with them. Those within 0.3 eV can differ, since a flatter band nearby can outweigh that state.", "The rest of the states lies in shells that aren't named, such as most elements' outer s, or in no orbital, as between the atoms. Most metals' empty p shells aren't projected on, so their neighbours' counts and shares take in part of that weight.", "The remaining notes are on the crystal's structure and ground state.", "r²SCAN can choose the wrong magnetic order, or give one to a crystal that really has none.", "r²SCAN puts the magnetic metals Cr, Fe and Co too low in energy beside many of their compounds, so this crystal's energy above the hull may be too high."], "caution": "The crystal's structure or ground state is in some doubt; see the notes after the results.", "structure": {"cell": {"a": 6.326, "b": 11.064, "c": 6.323, "beta": 108.52}, "sites": [["Mg", "2a", 0, 0, 0], ["Mg", "4g", 0, 0.333, 0], ["Mg", "4h", 0, 0.1685, 0.5], ["Cr", "2d", 0, 0.5, 0.5], ["S", "4i", 0.2589, 0, 0.7412], ["S", "8j", 0.2544, 0.3337, 0.7524]], "relaxed_in": "r²SCAN", "starting_structure": "a calculated one from the Alexandria database"}, "values": {"filled_shells": {"Cr 3d": {"electrons_per_atom": 4.7, "centre_eV": -2.26, "lower_mark_eV": -5.2, "upper_mark_eV": -0.5}, "S 3p": {"electrons_per_atom": 5.4, "centre_eV": -4.13, "lower_mark_eV": -6.1, "upper_mark_eV": -2.6}}, "shares_within_0.3_eV_of_the_valence_band_top_percent": {"Cr 3d": 62, "S 3p": 28, "the rest": 9}, "shares_within_0.3_eV_of_the_conduction_band_bottom_percent": {"Cr 3d": 62, "S 3p": 24, "the rest": 14}, "shares_of_the_highest_filled_state_percent": {"Cr 3d": 57, "S 3p": 34, "the rest": 9}, "shares_of_the_lowest_empty_state_percent": {"Cr 3d": 63, "S 3p": 22, "the rest": 15}}, "ground_state": {"method": "r²SCAN", "program": "our DFT code", "energy_above_hull_meV_per_atom": 34, "magnetic_order": "antiferromagnetic"}, "notes_on_the_results": {"notes": ["The remaining notes are on the crystal's structure and ground state.", "Without a U, the gap in r²SCAN of a compound with moments on an open d shell can be several times too narrow."]}, "run_times": {"this_property": ["Our DFT code, r²SCAN single point with density of states (24 atoms, 80 k-points, 441-point k-mesh for the density of states, spin-polarised): 50 s on 16 vCPUs (AMD EPYC)."]}}